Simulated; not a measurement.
{"formula": "Na6WO6", "space_group": "R-3", "property": "relaxed structure and formation energy", "method": {"name": "r²SCAN", "program": "dft", "known_error": "On oxides and halides in our tests, it missed measured formation enthalpies by 0.07 eV per atom and volumes by 1% on average. Its competing phases and elements may have used any of our builds. Put on one zero, their energies agreed within 0.13 meV per atom in nine of ten, but about one magnetic run in fifty ended in another state."}, "notes": ["A learned potential took the relaxation's first steps, and DFT finished it. No distortion of lower symmetry was looked for, except any that an order of spins or orbitals brings, so the crystal may be unstable against one.", "The values with spin–orbit coupling rest on a further run, with no atom moved. All the others leave it out.", "The hull is built from a list of measured and predicted phases of these elements, in the same method. Most of those were relaxed by a learned potential and then loosely by DFT, which in a few left the potential's cell as it was.", "In our tests the cohesive energies of 22 transition metals missed by 0.4 eV per atom on average, and a compound carries its elements' errors in proportion.", "The formation energy is relative to bcc Na, bcc W and O₂ molecules.", "Our list of phases has no other structure of this formula, so none was compared.", "In a wide-gap oxide of Ti, V, Nb, Ta, Mo or W, the gap in r²SCAN is typically 0 to 15% below the measured edge of absorption, by our tests."], "values": {"formation_energy_eV_per_atom": -1.981, "energy_above_hull_meV_per_atom": 5, "cohesive_energy_eV_per_atom": 4.4, "band_gap_eV": 3.42, "gap_is_direct": false, "least_direct_gap_eV": 3.43, "density_g_per_cm3": 4.17, "volume_Å3_per_atom": 12.8, "magnetic_order": "none", "formation_energy_with_spin_orbit_eV_per_atom": -1.977, "band_gap_with_spin_orbit_eV": 3.39, "least_direct_gap_with_spin_orbit_eV": 3.41, "dimensions_of_bonding": 3, "is_polar": false, "nearest_neighbours_Å": {"W–O": 1.95, "Na–O": 2.25}, "neighbours": {"Na": "5 O at 2.25 to 2.52 Å [distorted NaO₅ square pyramid]", "W": "6 O at 1.95 Å [WO₆ octahedron]", "O": "1 W at 1.95 Å and 5 Na at 2.25 to 2.52 Å"}, "shortest_distances_of_other_pairs_Å": {"Na–Na": 2.92, "Na–W": 3.2}, "lowest_mixture_of_other_formulas": [{"formula": "Na4WO5", "space_group": "P-1", "share_of_atoms": 0.769, "formation_energy_eV_per_atom": -2.176, "structure_is_from": "the Materials Project"}, {"formula": "Na2O", "space_group": "Fm-3m", "share_of_atoms": 0.231, "formation_energy_eV_per_atom": -1.356, "structure_is_from": "the Materials Project"}], "energy_above_that_mixture_meV_per_atom": 5}, "structure": {"cell": {"a": 8.847, "c": 7.362}, "sites": [["Na", "18f", 0.046, 0.2613, 0.6696], ["W", "3a", 0, 0, 0], ["O", "18f", 0.045, 0.1975, 0.154]], "relaxed_in": "r²SCAN", "before_relaxation": {"source": "a calculated one, made by putting other elements into a structure from the Materials Project or the Crystallography Open Database and relaxing it with the learned potential PET-OMat", "space_group": "R-3", "cell": {"a": 8.96, "c": 7.714}, "sites": [["Na", "18f", 0.0462, 0.2595, 0.6751], ["W", "3a", 0, 0, 0], ["O", "18f", 0.048, 0.1993, 0.1492]]}}, "notes_on_the_results": {"notes": ["Through its 5 O, Na shares edges with 6 Na and 2 W, and corners with 8 Na (Na–O–Na 85 to 165°) and 1 W. Through its 6 O, W shares edges with 12 Na, and corners with 6 Na.", "No moments survive from a start with parallel spins.", "The band gap is indirect, from the zone-boundary point k = (0.5, 0, 0.5) to the zone-boundary point k = (0.5, 0.5, 0). The least direct gap lies at the zone-boundary point k = (0.5, 0.5, 0). Here k is in the reciprocal axes of the conventional cell."]}, "run_times": {"relaxation_and_ground_state": ["The learned potential PET-MAD, first guess at the structure, which DFT may not use (13 atoms): 15 s on 4 vCPUs (AMD EPYC).", "r²SCAN single point, 3 runs (13 atoms): from 4 s (54 k-points) to 10 s (4×4×4 k-mesh, spin-polarised) on 4 vCPUs (Intel Xeon), summing to 23 s.", "r²SCAN relaxation (13 atoms, 4×4×4 k-mesh, 5 steps): 11 s on 4 vCPUs (Intel Xeon).", "r²SCAN single point with band energies, 3 runs (13 atoms, 4×4×4 k-mesh): from 7 s (bands at 15 k-points) to 16 s (bands at 81 k-points) on 4 vCPUs (Intel Xeon), summing to 31 s.", "r²SCAN+SOC single point with band energies (13 atoms, 54 k-points, bands at 9 k-points): 4 s on 16 vCPUs (AMD EPYC).", "Together these used 6.4 vCPU-minutes."]}}